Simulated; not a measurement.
{"formula": "HfI4", "space_group": "C2/c", "property": "electronic permittivity and Born charges", "method": {"name": "HSE06 perturbation theory, with the ions held, on the structure from r²SCAN+rVV10", "program": "dft", "known_error": "In our tests of HSE06 on 19 crystals without moments, the electronic permittivity was typically 2% from the measured one, and at worst 35% too low."}, "notes": ["The indices and the reflectance, at normal incidence, hold well below the gap and above the vibrations, and the polarisability is by Clausius and Mossotti's relation. A single permittivity is a mean over directions, and the single index and the reflectance follow from the mean electronic permittivity. The principal indices are listed lowest first, and the birefringence is their spread.", "Tensors have x along a and y in the plane of a and b, and a Born tensor is that of the atom at its site's listed position, with a row for each direction of the field. An element's sites are numbered in the structure's order.", "The structure's stability wasn't tested in HSE06.", "The values leave out spin–orbit coupling.", "The remaining notes are on the crystal's structure and ground state.", "The gap of a halide in r²SCAN+rVV10 is typically 25 to 35% too narrow, by our tests.", "With spin–orbit coupling a gap in r²SCAN+rVV10 is usually too narrow, so it needn't be nearer the real one than the gap without."], "caution": "Some of these results are doubtful; see the notes after them.", "structure": {"cell": {"a": 11.801, "b": 11.813, "c": 12.918, "beta": 116.36}, "sites": [["Hf", "8f", 0.0772, 0.1385, 0.1248], ["I", "8f", 0.0535, 0.3658, 0.115], ["I", "8f", 0.0633, 0.1161, 0.6201], ["I", "8f", 0.1742, 0.1172, 0.37], ["I", "8f", 0.1898, 0.3759, 0.8645]], "relaxed_in": "r²SCAN+rVV10", "starting_structure": "a measured one from the Crystallography Open Database"}, "values": {"electronic_permittivity": 4.57, "refractive_index": 2.14, "principal_refractive_indices": [2.083, 2.136, 2.196], "birefringence": 0.113, "reflectance_below_the_gap": 0.132, "electronic_polarisability_Å3_per_formula_unit": 26.2, "electronic_permittivity_tensor": [[4.59, 0, -0.24], [0, 4.56, 0], [-0.24, 0, 4.57]], "born_charges_e": [{"site": "Hf", "mean": 4.11, "tensor": [[4.13, -0.12, -0.65], [-0.26, 4.05, 0.46], [-0.57, 0.57, 4.15]]}, {"site": "I1", "mean": -0.97, "tensor": [[-0.33, 0.04, 0.05], [0.17, -2.21, 0.07], [0.03, 0.02, -0.39]]}, {"site": "I2", "mean": -1.08, "tensor": [[-0.23, -0.01, 0.09], [0.08, -1.29, 0.48], [-0.01, 0.58, -1.7]]}, {"site": "I3", "mean": -1.07, "tensor": [[-1.32, 0.05, 0.57], [-0.01, -0.22, 0.07], [0.58, 0.09, -1.67]]}, {"site": "I4", "mean": -0.99, "tensor": [[-2.25, 0.13, -0.06], [0.07, -0.33, -0.07], [-0.03, -0.13, -0.4]]}]}, "ground_state": {"method": "r²SCAN+rVV10", "program": "dft", "energy_above_hull_meV_per_atom": 0, "magnetic_order": "none"}, "notes_on_the_results": {"notes": ["Those differ slightly, which adds to the error of any difference between the runs, and can by itself fail a check.", "The field's k-mesh was a little too coarse. So HSE06's response is corrected by two thirds of the change that r²SCAN shows from that mesh to a converged one, since HSE06's electronic permittivity changed by about that share in our tests. Uncorrected, the mean electronic permittivity is 4.51.", "The remaining notes are on the crystal's structure and ground state.", "The ground state's band edges weren't searched for again with spin–orbit coupling, so its gap with that may be too wide."]}, "run_times": {"this_property": ["HSE06 single point (20 atoms, 9 k-points): 64 s on 16 vCPUs (Intel Xeon).", "HSE06 DFPT permittivity and Born charges with their ground state (20 atoms, 9 k-points): 56 min on 32 vCPUs (Intel Xeon).", "r²SCAN DFPT permittivity and Born charges with their ground state (20 atoms, 9 k-points): 4.8 min on 16 vCPUs (Intel Xeon).", "r²SCAN DFPT permittivity and Born charges with their ground state (20 atoms, 24 k-points, further k-points of its own for the field's response): 66 s on 16 vCPUs (Intel Xeon).", "Together these used 32 vCPU-hours."]}}